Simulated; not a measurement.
{"formula": "LaSc5Al3", "space_group": "P6_3/mcm", "property": "electric field gradients and quadrupole couplings", "method": {"name": "r²SCAN", "program": "dft", "known_error": "In our tests on 74 crystals, 83 quadrupole couplings of various elements lay typically 10% from the measured ones, and within 25% four times in five, though small ones can be far off."}, "notes": ["The gradients are for atoms at rest. Vzz is the tensor's principal value of largest size. A coupling is the size of eQVzz/h, for the isotope's tabulated quadrupole moment Q (Stone, IAEA, INDC(NDS)-0833, 2021). A site's number counts its element's sites in the structure's order."], "caution": "Some of these results are doubtful; see the notes after them.", "values": {"sites": {"La": {"Vzz_1e21_V_per_m2": 18.0, "asymmetry": 0.0, "isotope": "139La", "quadrupole_coupling_size_MHz": 89.9, "highest_NQR_line_MHz": 19.3}, "Sc1": {"Vzz_1e21_V_per_m2": -1.84, "asymmetry": 0.0, "isotope": "45Sc", "quadrupole_coupling_size_MHz": 9.8, "highest_NQR_line_MHz": 2.1}, "Sc2": {"Vzz_1e21_V_per_m2": 0.65, "asymmetry": 0.84, "isotope": "45Sc", "quadrupole_coupling_size_MHz": 3.47, "highest_NQR_line_MHz": 0.687}, "Al": {"Vzz_1e21_V_per_m2": 0.72, "asymmetry": 0.97, "Vzz_axis": "along c", "isotope": "27Al", "quadrupole_coupling_size_MHz": 2.55, "highest_NQR_line_MHz": 0.678}}}, "structure": {"cell": {"a": 8.671, "c": 6.268}, "sites": [["La", "2b", 0, 0, 0], ["Sc", "4d", "1/3", "2/3", 0], ["Sc", "6g", 0.3345, 0, 0.25], ["Al", "6g", 0.6545, 0, 0.25]], "relaxed_in": "r²SCAN", "starting_structure": "a calculated one from the Alexandria database"}, "ground_state": {"method": "r²SCAN", "program": "dft", "energy_above_hull_meV_per_atom": 63, "magnetic_order": "none"}, "notes_on_the_results": {"notes": ["By Löwdin's projections, Al's p orbital along the axis of Vzz holds 0.91 electrons, and the two across it 0.94 each on average. These counts move charge from anions to cations, so they compare only between sites with like neighbours, and to about 0.03 electron. In our tests an imbalance of under 0.2 electron followed the gradient poorly.", "At La, Sc1 and Sc2, a coarser mesh of k-points may change the gradient by up to a quarter, or by 0.04 × 10²¹ V/m² where it is small.", "Where the asymmetry is near 1, Vzz's sign and axis say little."]}, "run_times": {"this_property": ["r²SCAN single point with electric field gradients, 2 runs (18 atoms): 13 s (288 k-points) and 20 s (640 k-points) on 16 vCPUs (AMD EPYC).", "r²SCAN single point (18 atoms, 288 k-points): 14 s on 16 vCPUs (AMD EPYC).", "Together these used 13 vCPU-minutes."]}}